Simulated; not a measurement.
{"formula": "Ga0.25In0.75TaO4", "space_group": "P2/c", "property": "random alloy", "of": {"alloy": "Ga1-xInxTaO4", "x": 0.75}, "method": {"name": "r²SCAN on a special quasirandom cell of 120 atoms, at 0 K and without the entropy of mixing; the gap is HSE06's without spin–orbit coupling, self-consistent on one k-point, plus what a dense mesh adds in the end members, and with degenerate band edges averaged", "program": "The DFT code, and icet 4.0 for the arrangement", "known_error": "In our tests on 35 oxides of early transition metals to which it gave over 4 eV, HSE06's gap was always wider than the measured one, mostly an edge of absorption, by 1.0 eV on average; in 15 alloys, mostly of tetrahedral semiconductors, its bowing was 0.2 eV off on average."}, "notes": ["A point with no name holds a band edge of an end member, and in the alloy may lie on a valley's slope.", "In our tests two codes' mixing energies differed by up to 1.3 meV per atom, which here would be 0.04 eV in the interaction parameter.", "The distances are means over each shared site's 6 nearest atoms.", "Our list of phases has no other structure of this formula, so none was compared.", "Coordinates of k are in the reciprocal axes of the conventional cell."], "values": {"band_gap_eV": 5.29, "band_gap_with_spin_orbit_eV": 5.28, "gap_type": "indirect", "valence_top_at": "near k = (0.33, 0, 0.26)", "conduction_bottom_at": "near k = (0.12, 0.01, −0.45)", "least_direct_gap_eV": 5.58, "gaps_to_the_conduction_edge_at_other_points_eV": {"near k = (0.29, 0.49, 0.35)": 5.52, "zone-boundary point k = (0, 0.5, 0)": 5.61, "Γ": 5.76}, "bowing_at_this_x_eV": 0.08, "end_members_gaps_in_this_structure_eV": {"GaTaO4": 5.17, "InTaO4": 5.32}, "mixing_energy_meV_per_atom": 10.4, "interaction_parameter_eV_per_shared_site": 0.332, "formation_energy_eV_per_atom": -2.636, "density_g_per_cm3": 8.23, "volume_Å3_per_atom": 11.71, "volume_above_vegards_law_percent": 0.1, "mean_nearest_neighbour_distances_Å": {"Ga–O": 2.03, "In–O": 2.16}}, "structure": {"cell": {"a": 4.773, "b": 5.753, "c": 5.12, "beta": 88.98}, "sites": [[{"Ga": 0.25, "In": 0.75}, "2e", 0, 0.1736, 0.25], ["Ta", "2f", 0.5, 0.6746, 0.25], ["O", "4g", 0.2376, 0.1189, 0.9056], ["O", "4g", 0.2823, 0.3942, 0.433]], "relaxed_in": "r²SCAN", "starting_structure": "one between the relaxed GaTaO4 and InTaO4, both begun in the structure of GaTaO4, which is a calculated one from the Materials Cloud three-dimensional crystals database, as copied in the data set Massive Atomic Diversity"}, "ground_state": {"method": "r²SCAN", "program": "dft", "energy_above_hull_meV_per_atom": 10}, "notes_on_the_results": {"notes": ["The bowing is of the gap from near k = (0.33, 0, 0.26) to near k = (0.12, 0.01, −0.45), which is 5.24 eV in GaTaO4 and 5.32 in InTaO4.", "The structure is the supercell's average, in GaTaO4's symmetry, and the atoms lie up to 0.17 Å from its sites. A learned potential took the relaxation's first steps, and DFT finished it.", "The formation energy is relative to tetragonal In, α-Ga, bcc Ta and O₂ molecules."]}, "run_times": {"this_property": ["r²SCAN single point, 7 runs (12 atoms): from 3 s (48 k-points) to 36 s (300 k-points) on 4 vCPUs, summing to 1.8 min.", "r²SCAN relaxation, 2 runs (12 atoms, 72 k-points, 6 steps): 8 to 10 s each on 4 vCPUs (AMD EPYC).", "r²SCAN relaxation (120 atoms, 2×2×2 k-mesh, 4 steps): 70 s on 16 vCPUs (AMD EPYC).", "r²SCAN single point with band energies, 3 runs: from 8 s (12 atoms, 72 k-points, bands at 149 k-points) to 40 s (120 atoms, 1 k-point, bands at 8 k-points) on 16 vCPUs (AMD EPYC), summing to 57 s.", "r²SCAN single point with band energies, 6 runs (12 atoms): from 7 s (72 k-points, bands at 85 k-points) to 11 s (72 k-points, bands at 99 k-points) on 4 vCPUs, summing to 49 s.", "r²SCAN+SOC single point with band energies (12 atoms, 48 k-points, bands at 16 k-points): 6 s on 16 vCPUs (AMD EPYC).", "r²SCAN+SOC single point with band energies, 2 runs (12 atoms, 10 k-points, bands at 6 k-points): 12 to 13 s each on 4 vCPUs (AMD EPYC).", "The learned potential PET-MAD, first guess at the structure, which DFT may not use (12 atoms): 19 s on 4 vCPUs (AMD EPYC).", "The learned potential PET-MAD, relaxations of the shaken end members, with the choice of their supercell (120 atoms): 58 s on 4 vCPUs (AMD EPYC).", "HSE06 single point with band energies, 4 runs (12 atoms, bands at 6 k-points): from 20 s (10 k-points) to 23 s (36 k-points) on 16 vCPUs (AMD EPYC), summing to 87 s.", "icet and the learned potential PET-MAD, search for a special quasirandom structure, and its relaxation to start DFT from (120 atoms): 50 s on 4 vCPUs (AMD EPYC).", "HSE06 single point with unfolded bands (120 atoms, 1 k-point, bands at 6 k-points): 42 min on 16 vCPUs (AMD EPYC).", "Together these used 13 vCPU-hours.", "Of these, the runs added for a random alloy's supercell (methods run: r²SCAN, a learned potential, HSE06, r²SCAN+SOC) used 13 vCPU-hours.", "A calculation may also rest on runs that weren't added for it.", "Its runs, timed or not, include those on its pure end members."]}}